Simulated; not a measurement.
{"formula": "C8H6CrO3", "space_group": "P2_1/c", "property": "refractive index and optical absorption", "method": {"name": "r²SCAN+rVV10 by independent particles, moved to HSE06's gap, without excitons, local fields, phonons or spin–orbit coupling", "program": "dft", "known_error": "In our tests on three crystals of molecules or rare-gas atoms the refractive index was 6 to 9% too high, partly because their relaxed cells are denser than the measured ones."}, "notes": ["The onsets rest on HSE06's gap, which is too narrow in such crystals, and leave out excitons, which lower a real edge and so take back much of that error, or reverse it. In our two tests, that gap lay 0.3 and 0.4 eV above the measured edge of absorption.", "Coordinates of k are in the reciprocal axes of the conventional cell.", "The remaining notes are on the crystal's structure and ground state.", "In a crystal of molecules, the gap in r²SCAN+rVV10 was typically 35 to 45% narrower than by G₀W₀ in our tests."], "values": {"refractive_index_at_long_wavelengths": 1.86, "electronic_permittivity": 3.48, "refractive_index_at_589_nm": 1.91, "refractive_index_at_589_nm_by_polarisation": {"at 52° from a": 1.87, "at 21° from c": 1.93, "along b": 1.94}, "birefringence_at_long_wavelengths": 0.058, "birefringence_at_589_nm": 0.069, "abbe_number": 25, "onset_of_direct_absorption_at_1_per_μm_eV": 4.84, "onset_above_band_gap_eV": 0.01, "onset_of_direct_absorption_at_10_per_μm_eV": 4.93, "direct_absorption_at_589_nm_per_μm": 0, "efficiency_of_an_ideal_solar_cell_0.5_μm_thick_by_direct_absorption_percent": 0.0}, "structure": {"cell": {"a": 10.647, "b": 6.978, "c": 11.896, "beta": 121.21}, "sites": [["Cr", "4e", 0.229, 0.0114, 0.199], ["H", "4e", 0.0678, 0.0287, 0.0754], ["H", "4e", 0.1606, 0.6055, 0.1819], ["H", "4e", 0.1803, 0.7434, 0.4842], ["H", "4e", 0.3898, 0.7341, 0.4097], ["H", "4e", 0.4203, 0.5176, 0.5897], ["H", "4e", 0.45, 0.0325, 0.6484], ["C", "4e", 0.0813, 0.5182, 0.7321], ["C", "4e", 0.1824, 0.2135, 0.0873], ["C", "4e", 0.2456, 0.7008, 0.1922], ["C", "4e", 0.2564, 0.7193, 0.5877], ["C", "4e", 0.2982, 0.1957, 0.3261], ["C", "4e", 0.3664, 0.7306, 0.8125], ["C", "4e", 0.3834, 0.6011, 0.6433], ["C", "4e", 0.4513, 0.608, 0.7819], ["O", "4e", 0.0163, 0.0435, 0.7528], ["O", "4e", 0.1465, 0.1633, 0.5118], ["O", "4e", 0.3419, 0.1849, 0.9048]], "relaxed_in": "r²SCAN+rVV10", "starting_structure": "a measured one from the Crystallography Open Database"}, "ground_state": {"method": "r²SCAN+rVV10", "program": "dft", "energy_above_hull_meV_per_atom": 389, "magnetic_order": "none"}, "notes_on_the_results": {"notes": ["Every transition is moved up by 1.18 eV, which makes the least direct gap 4.83 eV, as in HSE06. That is also its band gap, to within 0.02 eV.", "The transition across r²SCAN+rVV10's least direct gap, at a point near k = (0.15, 0, 0.4), is weak: its Kane energy 2|p|²/m is 0.07 eV, as a mean over polarisations. Several states lie at each end, and the Kane energy is summed over those at one end. The first transition at that point whose mean Kane energy is 1 eV or more lies 0.18 eV higher. But absorption is strong just above that gap, so the transition across the least direct gap doesn't describe the edge.", "The polarisations' onsets lie close together: their spread, from where one reaches 1 per μm to where all do, is 0.03 eV.", "Up to 12 eV, the mean ε₂, smoothed by 0.1 eV, has 5 peaks, of which the lowest in energy and the most prominent are 3.3 at 5.1 eV, 8.0 at 6.7 eV, 3.8 at 8.0 eV and 3.5 at 8.7 eV.", "The remaining notes are on the crystal's structure and ground state.", "Its volume ends 8% smaller than in the measured structure from which it began. The calculation leaves out thermal and zero-point expansion."]}, "run_times": {"this_property": ["HSE06 single point with band energies (72 atoms, 9 k-points, bands at 8 k-points): 74 s on 16 vCPUs (Intel Xeon).", "r²SCAN+rVV10 single point with independent-particle optics (72 atoms, 24 k-points, 12-point k-mesh for the optics, 339 bands, k·p interpolation between the k-points): 56 s on 16 vCPUs (Intel Xeon).", "r²SCAN+rVV10 single point with independent-particle optics (72 atoms, 24 k-points, 1 k-point for the optics, 131 empty bands): 38 s on 16 vCPUs (Intel Xeon).", "Together these used 45 vCPU-minutes."]}}